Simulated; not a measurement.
{"material": "amorphous Si₃₉Ge₂₆Te₃₅", "family": "infrared chalcogenide glasses", "design": {"base": "Te", "second": "Ge", "second_percent": 26, "third": "Si", "third_percent": 39, "fourth": null, "fourth_percent": 0}, "nominal_atomic_percent": {"Ge": 26.0, "Si": 39.0, "Te": 35.0}, "method": "One cell of this glass, which learned potentials quenched from the melt and DFT then relaxed. One cell's values scatter about the glass's. The melts were cooled under a load, which was chosen to bring six trial glasses near their measured densities. So fast a quench leaves more disorder than a real glass has, and the composition may really crystallise or unmix. VASP then calculated the cells in r²SCAN+rVV10 at one k-point, without spin. A cell counts as relaxed if no force is over 0.15 eV/Å. A learned potential proposes how the ions follow a strain or a field, and directions in which it slides are pinned. That can leave one cell's modulus a fifth too high. The moduli are Voigt's averages, an upper bound. Neighbours are counted within 0.4 Å of the sum of their covalent radii but not across four-membered rings, and their means are over the atoms. The mean bond length averages each kind of bond's median. The formation energy is from the elements' crystals and molecules, whose runs had their own cutoff and k-meshes, with no correction. The electrons' responses are plain r²SCAN's. The spectrum is of independent electrons on a finer mesh, with the empty bands raised by HSE06's shift. Tauc's line is fitted where α is 100,000 to 400,000 per cm. The index is at 1550 nm, from that spectrum alone. The index leaves out the defects' absorption, below the Tauc gap or under 0.25 eV in r²SCAN. A nearly gapless cell's index can be a fifth from the others'.", "check_against_measurements": {"summary": "Against measurements on chalcogenide films and glasses, this method's mean error, and its root-mean-square error in a change, were: density 3% low and 4% (32 cases, and 1 with no value); Young's modulus 14% low and 20% (32 cases); index 7% high and 11% (18 cases); dielectric constant κ 4% high and 24% (8 cases, and 2 with no value); Tauc gap 22% low and 29% (27 cases). Over amorphous materials of all sorts, they were 1% high and 2% for 50 bond lengths, and 1% high and 13% for 53 coordination numbers. Between like materials the Tauc gap did no better than predicting no change. There were too few cases to judge dielectric constant κ. No formation energy or thermal conductivity was compared.", "properties": {"density": {"bar": "met", "least_change_taken_as_resolved": "10%"}, "Young's modulus": {"bar": "missed, with an error in a change of 20%, against a bar of 13% and 44% for predicting no change", "least_change_taken_as_resolved": "22%"}, "refractive index": {"bar": "missed, with an error in a change of 11%, against a bar of 3.5% and 22% for predicting no change", "least_change_taken_as_resolved": "13%"}, "mean bond length": {"bar": "missed, with an error in a change of 2.7% among films, against a bar of 2% and 22% for predicting no change", "least_change_taken_as_resolved": "4%"}, "mean coordination number": {"bar": "missed, with an error in a change of 13% (15% among films), against a bar of 10% and 69% for predicting no change", "least_change_taken_as_resolved": "17%"}}, "failed": {"Tauc gap, between like materials": "an error in a change of 29%, against a bar of 9% and 24% for predicting no change"}}, "atoms_in_the_cell": {"Ge": 26, "Si": 39, "Te": 35}, "density_g_per_cm3": 4.438, "youngs_modulus_gpa": 43.943, "mean_coordination": 3.3, "mean_bond_length_angstrom": 2.498, "formation_energy_ev_per_atom": 0.124, "bulk_modulus_gpa": 28.165, "shear_modulus_gpa": 17.72, "failures": [], "structure_from_the_learned_potential": {"cubic_cell_side_angstrom": 14.114, "positions_angstrom": {"Ge": [[7.337, 13.035, 11.3], [6.873, 8.411, 2.245], [11.438, 10.205, 6.992], [12.22, 13.811, 5.664], [0.947, 7.611, 2.633], [10.024, 11.113, 8.832], [0.935, 8.818, 6.143], [13.191, 2.34, 13.68], [3.638, 6.881, 13.773], [0.66, 4.182, 12.816], [10.383, 3.067, 7.406], [5.694, 10.938, 9.14], [1.277, 10.018, 0.029], [7.336, 12.351, 5.815], [11.997, 2.481, 11.424], [4.191, 12.118, 13.108], [7.737, 10.732, 7.748], [6.479, 14.052, 7.367], [12.661, 3.89, 6.592], [11.019, 12.696, 3.666], [5.207, 13.975, 11.957], [5.233, 11.799, 4.539], [8.007, 0.154, 9.323], [10.321, 13.544, 9.212], [7.196, 5.918, 9.374], [0.869, 6.724, 4.946]], "Si": [[13.653, 3.163, 4.484], [3.097, 9.63, 6.824], [4.907, 5.538, 5.043], [4.741, 7.208, 1.794], [5.898, 12.369, 2.279], [13.339, 13.322, 1.021], [11.136, 6.11, 4.405], [2.551, 5.143, 5.479], [13.137, 11.759, 6.353], [1.41, 7.714, 13.384], [9.705, 3.389, 11.558], [3.027, 12.759, 5.131], [6.848, 10.74, 11.197], [3.232, 8.684, 2.894], [4.226, 9.107, 8.744], [13.131, 9.225, 2.872], [12.874, 6.16, 5.925], [7.953, 1.063, 0.362], [2.805, 11.887, 7.233], [4.845, 8.271, 12.285], [2.655, 10.716, 1.878], [14.049, 10.446, 4.68], [8.785, 13.434, 13.114], [11.556, 0.872, 7.71], [10.99, 8.159, 3.281], [7.361, 0.098, 2.537], [3.841, 12.623, 1.237], [3.188, 9.098, 10.826], [6.749, 1.87, 5.899], [5.666, 10.256, 13.169], [1.534, 11.741, 3.641], [8.847, 13.605, 4.289], [8.345, 9.014, 10.667], [4.553, 12.966, 8.432], [6.855, 10.594, 1.091], [14.079, 3.608, 8.456], [14.07, 0.847, 4.646], [4.356, 9.512, 4.825], [0.684, 13.717, 2.788]], "Te": [[8.441, 8.112, 8.247], [9.831, 9.72, 4.936], [1.812, 3.805, 3.467], [9.27, 7.531, 1.465], [9.045, 5.613, 5.586], [7.764, 2.65, 10.094], [13.238, 4.896, 10.515], [3.293, 4.456, 12.889], [9.248, 3.256, 14.081], [0.274, 0.017, 13.0], [4.661, 6.664, 8.769], [5.973, 4.071, 6.859], [9.191, 11.335, 0.432], [11.879, 4.134, 2.912], [5.564, 1.51, 3.724], [3.615, 0.574, 10.038], [6.351, 7.847, 5.019], [13.546, 1.233, 9.366], [0.542, 11.874, 8.4], [2.056, 11.274, 11.853], [5.193, 4.856, 2.621], [10.707, 9.773, 11.019], [5.614, 1.733, 13.696], [9.173, 2.009, 5.103], [12.871, 10.697, 0.679], [1.108, 7.714, 10.887], [10.07, 5.803, 11.148], [10.986, 13.766, 11.813], [12.91, 8.069, 7.736], [2.354, 4.103, 7.856], [7.232, 7.059, 11.957], [13.843, 6.175, 0.294], [2.207, 0.931, 5.906], [11.285, 0.456, 1.641], [2.705, 0.694, 1.741]]}}, "structure_relaxed_by_dft": {"cubic_cell_side_angstrom": 14.073, "positions_angstrom": {"Ge": [[7.311, 13.049, 11.279], [7.265, 8.487, 2.376], [11.354, 10.119, 6.867], [12.115, 13.729, 5.602], [1.136, 7.543, 2.511], [10.029, 11.055, 8.761], [0.922, 8.764, 6.183], [13.196, 2.339, 13.59], [3.666, 6.875, 13.898], [0.675, 4.149, 12.618], [10.344, 3.108, 7.382], [5.667, 10.891, 9.096], [1.308, 9.943, 0.081], [7.353, 12.346, 5.817], [11.982, 2.477, 11.327], [4.131, 12.139, 13.053], [7.74, 10.696, 7.737], [6.431, 14.035, 7.343], [12.61, 3.868, 6.468], [10.919, 12.615, 3.576], [5.169, 13.993, 11.915], [5.279, 11.72, 4.553], [7.97, 0.166, 9.278], [10.301, 13.49, 9.125], [7.036, 5.917, 9.539], [0.914, 6.754, 4.877]], "Si": [[13.59, 3.117, 4.358], [3.008, 9.644, 6.891], [4.828, 5.506, 5.08], [5.027, 7.341, 1.837], [5.933, 12.268, 2.251], [13.306, 13.226, 0.973], [11.099, 6.098, 4.27], [2.493, 5.095, 5.451], [13.064, 11.697, 6.309], [1.394, 7.608, 13.518], [9.671, 3.369, 11.539], [3.062, 12.707, 5.13], [6.807, 10.753, 11.165], [3.348, 8.661, 2.948], [4.163, 9.043, 8.779], [13.24, 9.115, 2.857], [12.835, 6.148, 5.8], [7.914, 1.095, 0.375], [2.732, 11.901, 7.259], [4.798, 8.286, 12.336], [2.721, 10.662, 1.903], [14.047, 10.382, 4.68], [8.777, 13.439, 13.094], [11.497, 0.882, 7.625], [11.046, 8.143, 3.139], [7.309, 0.104, 2.533], [3.858, 12.595, 1.258], [3.157, 9.086, 10.854], [6.737, 1.911, 5.888], [5.627, 10.294, 13.122], [1.569, 11.681, 3.645], [8.809, 13.618, 4.282], [8.323, 9.02, 10.726], [4.512, 12.945, 8.432], [6.898, 10.502, 1.008], [14.021, 3.576, 8.335], [13.976, 0.803, 4.582], [4.319, 9.472, 4.935], [0.676, 13.624, 2.755]], "Te": [[8.328, 8.044, 8.35], [9.71, 9.637, 4.838], [1.804, 3.79, 3.389], [9.63, 7.758, 1.082], [8.976, 5.631, 5.396], [7.697, 2.645, 10.082], [13.206, 4.928, 10.339], [3.31, 4.497, 12.79], [9.146, 3.318, 14.068], [0.271, 0.001, 12.913], [4.457, 6.59, 9.133], [5.948, 4.065, 6.93], [9.218, 11.286, 0.318], [11.766, 4.039, 2.829], [5.483, 1.471, 3.762], [3.587, 0.648, 9.995], [6.05, 7.703, 5.529], [13.51, 1.207, 9.265], [0.438, 11.86, 8.408], [1.993, 11.227, 11.861], [5.276, 4.927, 2.669], [10.712, 9.748, 10.997], [5.549, 1.756, 13.703], [9.149, 2.089, 5.037], [12.866, 10.608, 0.64], [1.071, 7.735, 10.966], [10.092, 5.785, 11.216], [10.961, 13.717, 11.725], [12.807, 7.982, 7.694], [2.365, 3.993, 7.79], [7.203, 7.119, 12.094], [13.667, 5.99, 0.083], [2.151, 0.911, 5.88], [11.251, 0.444, 1.542], [2.696, 0.695, 1.765]]}}, "run_times": ["melt and quench on a learned NEP in LAMMPS, and an anneal on PET-MAD-S 1.6, 6 runs (100 atoms): 785 to 967 s each on 4 vCPUs (AMD EPYC, Intel Xeon).", "r²SCAN+rVV10 relaxation in VASP, 6 runs (100 atoms): 407 to 689 s each on 16 vCPUs (AMD EPYC, Intel Xeon).", "r²SCAN response to a field in VASP, 4 runs (100 atoms): 1,104 to 3,475 s each on 16 vCPUs (AMD EPYC, Intel Xeon).", "r²SCAN+rVV10 force constants in VASP, 4 runs (100 atoms): 455 to 588 s each on 16 vCPUs (AMD EPYC, Intel Xeon).", "r²SCAN+rVV10 elastic constants in VASP, 6 runs (100 atoms): 627 to 1,068 s each on 16 vCPUs (AMD EPYC, Intel Xeon).", "HSE06 levels in VASP, 4 runs (100 atoms): 101 to 179 s each on 16 vCPUs (AMD EPYC, Intel Xeon).", "r²SCAN optical spectrum in VASP, 4 runs (100 atoms): 308 to 549 s each on 16 vCPUs (AMD EPYC, Intel Xeon)."]}